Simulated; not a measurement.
{"formula": "Rb2TlMn2F7", "space_group": "I4/mmm", "property": "magnetic ground state among collinear orders", "method": {"name": "r²SCAN+U (U = 1.7 eV on Mn)", "program": "dft", "known_error": "On oxides and halides with a U in our tests, it told rightly whether a magnet has a net moment or is an antiferromagnet in 158 of 184, missed measured ordered moments by 0.3 μB on average, and gave an order to 10 of 11 that really have none. Its competing phases and elements may have used any of our builds. Put on one zero, their energies agreed within 0.13 meV per atom in nine of ten, but about one magnetic run in fifty ended in another state."}, "notes": ["The moments are spins alone, and a site's is that within a sphere whose radius is about 0.4 of its atom's shortest bond.", "A label such as F2 counts that element's sites, in the structure's order.", "The values with spin–orbit coupling rest on a further run, with no atom moved and the spins started along c. All the others leave it out.", "In our tests on five chlorides and bromides, the gap in r²SCAN with a U was up to 1.5 eV too narrow. We have tested no fluoride, whose gap may be several eV too narrow.", "With spin–orbit coupling a gap in r²SCAN+U is usually too narrow, so it needn't be nearer the real one than the gap without."], "caution": "Some of these results are doubtful; see the notes after them.", "values": {"magnetic_order": "antiferromagnetic", "kind_of_order_is_decided_in_this_method": true, "net_moment_μB_per_formula_unit": 0.0, "site_moments_μB": {"Mn": [4.24, -4.24], "F2": [0.03, -0.03]}, "with_spin_orbit": {"sizes_of_spin_moments_μB": {"Mn": 4.24}}, "without_it_on_the_same_k_points": {"sizes_of_spin_moments_μB": {"Mn": 4.24}}, "list_of_orders": [{"order": "the ground state's order (spins opposed in all of the Mn–Mn pairs at 4.24 Å, all at 4.27 Å and half at 7.52 Å)", "energy_meV_per_magnetic_atom": -23}, {"order": "spins opposed in all of the Mn–Mn pairs at 4.24 Å, none at 4.27 Å and half at 7.52 Å", "energy_meV_per_magnetic_atom": -19.4}, {"order": "spins opposed in half of the Mn–Mn pairs at 4.24 Å, all at 4.27 Å and half at 7.52 Å", "energy_meV_per_magnetic_atom": -13.7}, {"order": "spins opposed in half of the Mn–Mn pairs at 4.24 Å, none at 4.27 Å and half at 7.52 Å", "energy_meV_per_magnetic_atom": -10.1}, {"order": "parallel spins", "energy_meV_per_magnetic_atom": 0}]}, "structure": {"cell": {"a": 4.238, "c": 22.319}, "sites": [["Rb", "4e", 0, 0, 0.1855], ["Tl", "2a", 0, 0, 0], ["Mn", "4e", 0, 0, 0.4045], ["F", "2b", 0, 0, 0.5], ["F", "4e", 0, 0, 0.3103], ["F", "8g", 0, 0.5, 0.0953]], "relaxed_in": "r²SCAN+U (U = 1.7 eV on Mn)", "starting_structure": "a calculated one from the Alexandria database"}, "ground_state": {"method": "r²SCAN+U", "program": "dft", "energy_above_hull_meV_per_atom": 22}, "notes_on_the_results": {"notes": ["By their coarse meshes of k-points, the list's energies can be several meV off.", "Spins are opposed in all of the Mn–Mn pairs at 4.24 Å and in all at 4.26 Å. The pairs that F bridges at over 140° are Mn–F–Mn at 4.24 Å (180°) and 4.26 Å (180°), all opposed.", "This is the lowest state found from eight collinear starts. The list's distances and energies, per Mn, are from rougher runs with fewer k-points, on the structure relaxed from parallel spins. With the two compared states relaxed and with the full k-points, this state lies 23 meV per Mn below parallel spins. The list leaves out further states, from −4.1 up."]}}